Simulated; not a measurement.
{"formula": "SrNH", "space_group": "Pnma", "property": "point defect", "of": {"defect": "La on Sr's site"}, "method": {"name": "r²SCAN supercell at one k-point, searched from several starting structures in PBEsol, corrected for its size, and set against HSE06's band edges", "program": "VASP 6.6.1, with our DFT code for the band edges and the permittivity, and pydefect 0.10.1 for the correction"}, "notes": ["Charges from +1 to −1 were calculated, in a supercell of 72 atoms whose images lie 10.2 Å apart. There, at one mean-value k-point, away from Γ, VASP relaxed ten defect structures with PBEsol, and then, with r²SCAN, the best at each charge that the defect held. A relaxation stops, often at its first step in the second functional, once it is predicted to gain under 4 meV more in the first or 8 meV in the second, and that gain is counted. One that runs out of steps may have up to 50 meV left. The size correction (after Kumagai and Oba) uses a static permittivity of 18 to 45 by axis.", "The remaining notes are on the crystal's structure and ground state.", "The gap in r²SCAN is typically 20 to 30% too narrow, by our tests."], "caution": "Some of these results are doubtful; see the notes after them.", "structure": {"cell": {"a": 7.535, "b": 3.945, "c": 5.6}, "sites": [["Sr", "4c", 0.1472, 0.25, 0.1918], ["N", "4c", 0.1156, 0.25, 0.7371], ["H", "4c", 0.018, 0.25, 0.6084]], "relaxed_in": "r²SCAN", "starting_structure": "a calculated one from the Materials Project"}, "values": {"host_band_gap_eV": 3.17, "stable_charges": [1, 0], "transition_levels": [{"charges": "+1/0", "above_valence_band_eV": 3.16, "below_conduction_band_eV": 0.01, "kind": "shallow donor"}], "formation_energy_with_fermi_level_at_valence_band_top_eV": {"+1": -1.53, "0": 1.64}, "formation_energy_with_fermi_level_in_mid_gap_eV": 0.06, "growth_for_these_energies": {"favours_the_defect": "most", "chemical_potentials_from_elements_at_0_K_eV": {"La": -1.91, "Sr": -0.6}, "in_equilibrium_with": ["H₂ gas at 1000 K and 1 bar", "solid LaN from our own calculations"]}}, "ground_state": {"method": "r²SCAN", "program": "our DFT code", "energy_above_hull_meV_per_atom": 0, "magnetic_order": "none"}, "notes_on_the_results": {"notes": ["Aligned by the mean electrostatic potential, HSE06's valence-band top lies 0.55 eV below r²SCAN's, and its conduction-band bottom 0.23 eV above r²SCAN's, whose gap is 2.38 eV with the supercell's settings. Unless it is said below, a deep level stays put while those edges move, so its depth changes by that edge's shift.", "The level (+1/0) is shallow: no deeper state of its electron was found by a search that began in PBEsol, and a hydrogen-like model with a calculated band mass of 0.65 free-electron masses binds it by under 0.01 eV.", "At a charge of +1, it has 6 N at 2.38 to 2.89 Å and 3 H at 2.59 to 2.65 Å, where Sr had 3 H at 2.53 to 2.59 Å and 6 N at 2.56 to 3.06 Å.", "Where La has a partly filled d or f shell, its levels are less sure, since r²SCAN misplaces such a shell. At a charge of −1 the extra electrons spread widely from each of the search's usual starting structures that settled in PBEsol, whose conduction band lies too low. So four distorted starting structures were relaxed again at a k-point where that band lies 0.48 eV higher. None gave a settled structure with those electrons localised in the gap. A DX centre isn't ruled out.", "H₂ and N₂ are taken as no richer than at 1000 K and 1 bar, and all else is at 0 K. With the Fermi level less than 1.53 eV above the valence-band top its energy is below zero, so it would form until it had pushed the Fermi level back.", "Only the nearest neighbours are listed, so longer bonds may be left out. HSE06 often makes so wide a gap too narrow, by a few tenths of an eV or, in the widest, by over 2 eV, so levels may lie further from one edge or both than is given, and one just inside the true gap may be missed. The edges' error also passes into the formation energies of charged states, and of those with a shallow or localised carrier.", "The remaining notes are on the crystal's structure and ground state.", "Learned potentials relaxed some other structures of this formula and put them higher, and DFT didn't calculate them, so one may still be lower."], "on_the_method": {"known_error": "Twenty donors' levels were 0.15 eV from measured ones on average, but the seven deeper than 0.1 eV were 0.4 off and the worst 1.4; formation energies were 0.5 eV off for Schottky and Frenkel pairs, nearly all in halides, and a like calculation of neutral oxygen vacancies was 0.8 eV off."}}, "run_times": {"this_property": ["Our DFT code, r²SCAN single point (12 atoms, 48 k-points): 6 s on 4 vCPUs (Intel Xeon).", "Our DFT code, HSE06 single point with band energies (12 atoms, 64 k-points, bands at 1 k-point): 32 s on 16 vCPUs (AMD EPYC).", "Our DFT code, r²SCAN single point with band energies (12 atoms, 108 k-points, bands at 4 k-points): 8 s on 4 vCPUs (Intel Xeon).", "Our DFT code, r²SCAN DFPT Γ-point phonons, permittivity and Born charges with their ground state (12 atoms, 96 k-points, further k-points of its own for the field's response): 24 s on 16 vCPUs (AMD EPYC).", "pydefect, finite-size charge corrections, 11 runs: 2 to 5 s each on 4 vCPUs, summing to 42 s.", "Its runs, timed or not, include those on the perfect crystal, and any on an element, but not those behind its hull of competing phases."]}}